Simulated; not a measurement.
{"formula": "Tl2SiS3", "space_group": "P-1", "property": "Bader charges", "method": {"name": "r²SCAN+rVV10, with Bader's analysis of the density", "program": "our DFT code", "known_error": "In our tests on over 100 crystals, our DFT code's and VASP's mean charges of an element differed by 0.01 e in the median, and by about 0.3 e at most, in perchlorates, where our DFT code's match a calculation with all the electrons."}, "notes": ["Sites are numbered by element in the order of the structure's list, and are given only where an element's atoms differ by 0.05 e or more.", "A Bader charge is not an oxidation state: in a salt it's usually smaller, and in an alloy it also counts how the atoms share the space.", "Our own script averages the atoms' charges, and gives any maximum of the density on a bond between two like atoms of a non-metal or metalloid to those atoms.", "The values leave out spin–orbit coupling.", "The remaining notes are on the crystal's structure and ground state.", "The gap in r²SCAN+rVV10 is typically 20 to 30% too narrow, by our tests.", "With spin–orbit coupling a gap in r²SCAN+rVV10 is usually too narrow, so it needn't be nearer the real one than the gap without."], "caution": "The crystal's structure or ground state is in some doubt; see the notes after the results.", "structure": {"cell": {"a": 6.549, "b": 6.681, "c": 8.328, "alpha": 68.2, "beta": 90.86, "gamma": 68.52}, "sites": [["Tl", "2i", 0.0592, 0.1115, 0.1713], ["Tl", "2i", 0.3112, 0.2574, 0.6098], ["Si", "2i", 0.4538, 0.4318, 0.1789], ["S", "2i", 0.1277, 0.5076, 0.2269], ["S", "2i", 0.2996, 0.7474, 0.5977], ["S", "2i", 0.479, 0.7511, 0.9962]], "relaxed_in": "r²SCAN+rVV10", "starting_structure": "a calculated one from the Materials Project"}, "values": {"mean_charges_e": {"Tl": 0.63, "Si": 2.68, "S": -1.31}, "charges_of_unlike_sites_e": {"S1": -1.26, "S2": -1.28, "S3": -1.4}, "mean_basin_volumes_Å3": {"Tl": 30.0, "Si": 5.7, "S": 29.7}}, "ground_state": {"method": "r²SCAN+rVV10", "program": "our DFT code", "energy_above_hull_meV_per_atom": 0, "magnetic_order": "none"}, "notes_on_the_results": {"notes": ["The remaining notes are on the crystal's structure and ground state.", "Learned potentials relaxed some other structures of this formula and put them higher, and DFT didn't calculate them, so one may still be lower."]}, "run_times": {"this_property": ["Our DFT code, r²SCAN+rVV10 single point with Bader charges (12 atoms, 120 k-points): 14 s on 16 vCPUs (AMD EPYC)."]}}